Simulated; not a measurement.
{"formula": "YFeGa4", "space_group": "P2_1/m", "property": "orbital make-up of the electronic states", "method": {"name": "r²SCAN, with Löwdin's projections of the states", "program": "our DFT code", "known_error": "In our tests on 61 crystals, our DFT code and VASP agreed within 0.05 eV on a centre and 1 point on a share nine times in ten, but another choice of orbitals often changes a share by 10 to 60% of itself, and typically moves a centre by 0.1 eV, or by 0.3 for an early metal's d and 0.7 for a metal's p."}, "notes": ["Our DFT code projects the states on free atoms' orbitals, made orthogonal by Löwdin's method, and our own script averages over energy, so counts and shares are approximate.", "A shell's centre is the mean energy of the middle 80% of its filled states, over all its element's atoms, and its marks are the means around their 10% and 90% points. Its count includes its share of the bonds, so a formally empty shell has one too.", "Energies are from the Fermi level, and states are counted down to −12 eV, or −17 for Y 4d, Ga 4s and Ga 4p. A shell may have gaps between its marks, so its centre is a mean and needn't be a level. Weight in a distant band can pull a mark far out, and the centre too.", "Densities of states are of both spins, and are converged to about 5%, except beside narrow peaks and in dips. Those at the Fermi level are averaged over about 0.1 eV, so beside a steep edge they take in its tail.", "The rest of the states lies in shells that aren't named, such as most elements' outer s, or in no orbital, as between the atoms. Most metals' empty p shells aren't projected on, so their neighbours' counts and shares take in part of that weight.", "The d shell of Y is wide enough to take in part of the neighbours' states, so its weight in the filled states and at the Fermi level can be too high.", "The remaining notes are on the crystal's structure and ground state.", "r²SCAN puts the magnetic metals Cr, Fe and Co too low in energy beside many of their compounds, so one that has been made can seem unstable, most of all where that element is among its competing phases.", "r²SCAN can give a metal moments that are too large, or that the real one lacks, and can choose the wrong order."], "values": {"filled_shells": {"Y 4d": {"electrons_per_atom": 2.2, "centre_eV": -2.71, "lower_mark_eV": -7.0, "upper_mark_eV": -0.5}, "Fe 3d": {"electrons_per_atom": 6.9, "centre_eV": -2.28, "lower_mark_eV": -4.0, "upper_mark_eV": -0.6}, "Ga 4s": {"electrons_per_atom": 1.1, "centre_eV": -6.5, "lower_mark_eV": -9.9, "upper_mark_eV": -2.4}, "Ga 4p": {"electrons_per_atom": 2.1, "centre_eV": -3.58, "lower_mark_eV": -8.3, "upper_mark_eV": -0.9}}, "states_at_the_fermi_level_per_eV_per_atom": 0.31, "mean_states_per_eV_per_atom_in_ranges_from_the_fermi_level": {"−1.5 to 0 eV": 0.54, "−0.3 to 0 eV": 0.37, "0 to 0.3 eV": 0.43, "0 to 1.5 eV": 0.43}, "shares_at_the_fermi_level_percent": {"Fe 3d": 39, "Ga 4p": 32, "Y 4d": 16, "Ga 4s": 9, "the rest": 5}, "states_at_the_fermi_level_per_eV_per_atom_of_its_element": {"Y 4d": 0.29, "Fe 3d": 0.73, "Ga 4s": 0.041, "Ga 4p": 0.15}}, "structure": {"cell": {"a": 4.173, "b": 6.355, "c": 8.025, "beta": 103.64}, "sites": [["Y", "2e", 0.4, 0.25, 0.7656], ["Fe", "2e", 0.6782, 0.25, 0.4469], ["Ga", "2a", 0, 0, 0], ["Ga", "2e", 0.5677, 0.25, 0.1451], ["Ga", "4f", 0.1531, 0.0503, 0.3664]], "relaxed_in": "r²SCAN", "starting_structure": "a guess, made by putting other elements into another crystal's structure, and relaxing or resizing it with learned potentials"}, "ground_state": {"method": "r²SCAN", "program": "our DFT code", "energy_above_hull_meV_per_atom": 73, "magnetic_order": "antiferromagnetic"}, "notes_on_the_results": {"notes": ["Within 1.5 eV of the Fermi level the density of states, per eV and atom and averaged over about 0.1 eV, is highest (0.66) at the lower end of that range. Within 1.5 eV of the Fermi level it is lowest (0.30) at −0.05 eV.", "The remaining notes are on the crystal's structure and ground state.", "The crystal's relaxation began in space group Cmcm with 12 atoms in the primitive cell, and didn't keep that symmetry."]}, "run_times": {"this_property": ["Our DFT code, r²SCAN single point with density of states (24 atoms, 150 k-points, 792-point k-mesh for the density of states, spin-polarised): 9.4 min on 16 vCPUs (Intel Xeon)."]}}